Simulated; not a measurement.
{"formula": "MgZnSeS", "space_group": "R3m", "property": "relaxed structure and formation energy", "method": {"name": "r²SCAN", "program": "dft", "known_error": "On compounds other than oxides and halides in our tests, it missed measured formation enthalpies by 0.06 eV per atom and volumes by 1.6% on average. Its competing phases and elements may have used one too. Put on one zero, their energies agreed within 0.13 meV per atom in nine of ten, but about one magnetic run in fifty ended in another state."}, "notes": ["A learned potential took the relaxation's first steps, and DFT finished it. No distortion of lower symmetry was looked for, except any that an order of spins or orbitals brings, so the crystal may be unstable against one.", "The hull is built from a list of measured and predicted phases of these elements, in the same method. Most of those were relaxed by a learned potential and then loosely by DFT, which in a few left the potential's cell as it was.", "Our list of phases has no other structure of this formula, so none was compared.", "The gap in r²SCAN is typically 20 to 30% too narrow, by our tests."], "structure": {"cell": {"a": 4.011, "c": 19.619}, "sites": [["Mg", "3a", 0, 0, 0], ["Zn", "3a", 0, 0, 0.4923], ["Se", "3a", 0, 0, 0.8683], ["S", "3a", 0, 0, 0.3731]], "relaxed_in": "r²SCAN", "before_relaxation": {"source": "a calculated one from the Alexandria database", "space_group": "R3m", "cell": {"a": 4.048, "c": 19.785}, "sites": [["Mg", "3a", 0, 0, 0], ["Zn", "3a", 0, 0, 0.4917], ["Se", "3a", 0, 0, 0.8682], ["S", "3a", 0, 0, 0.3723]]}}, "values": {"formation_energy_eV_per_atom": -1.238, "energy_above_hull_meV_per_atom": 26, "cohesive_energy_eV_per_atom": 3.4, "band_gap_eV": 2.53, "gap_is_direct": true, "least_direct_gap_eV": 2.53, "density_g_per_cm3": 3.66, "volume_Å3_per_atom": 22.78, "magnetic_order": "none", "dimensions_of_bonding": 3, "is_polar": true, "nearest_neighbours_Å": {"Zn–S": 2.34, "Mg–S": 2.44, "Zn–Se": 2.46}, "neighbours": {"Mg": "3 S at 2.44 Å and 1 Se at 2.58 Å [MgS₃Se tetrahedron]", "Zn": "1 S at 2.34 Å and 3 Se at 2.46 Å [ZnSSe₃ tetrahedron]", "Se": "3 Zn at 2.46 Å and 1 Mg at 2.58 Å", "S": "1 Zn at 2.34 Å and 3 Mg at 2.44 Å"}, "shortest_distances_of_other_pairs_Å": {"Mg–Zn": 3.88}, "lowest_mixture_of_other_formulas": [{"formula": "MgS", "space_group": "Fm-3m", "share_of_atoms": 0.5, "formation_energy_eV_per_atom": -1.677, "structure_is_from": "the Materials Project"}, {"formula": "ZnSe", "space_group": "F-43m", "share_of_atoms": 0.5, "formation_energy_eV_per_atom": -0.851, "structure_is_from": "the Materials Project"}], "energy_above_that_mixture_meV_per_atom": 26}, "notes_on_the_results": {"notes": ["Through its 1 Se and 3 S, Mg shares corners with 6 Mg (Mg–S–Mg 110°) and 6 Zn. Through its 3 Se and 1 S, Zn shares corners with 6 Mg and 6 Zn (Zn–Se–Zn 109°).", "The formation energy is relative to hcp Mg, hcp Zn, trigonal Se and orthorhombic S₈.", "No moments survive from a start with parallel spins.", "The band gap is direct, at Γ."]}, "run_times": {"relaxation_and_ground_state": ["The learned potential PET-MAD, first guess at the structure, which DFT may not use (4 atoms): 14 s on 4 vCPUs (AMD EPYC).", "r²SCAN single point, 2 runs (4 atoms): 7 s (108 k-points, spin-polarised) and 7 s (500 k-points) on 4 vCPUs (AMD EPYC).", "r²SCAN relaxation (4 atoms, 108 k-points, 3 steps): 7 s on 4 vCPUs (AMD EPYC).", "r²SCAN single point with band energies, 2 runs (4 atoms, 108 k-points): 6 s (bands at 3 k-points) and 9 s (bands at 68 k-points) on 4 vCPUs (AMD EPYC).", "Together these used 3.3 vCPU-minutes."]}}